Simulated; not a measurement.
{"formula": "Sc2CuAuSn2", "space_group": "Pm", "property": "relaxed structure and formation energy", "method": {"name": "r²SCAN", "program": "our DFT code", "known_error": "On alloys and other crystals with few anions or none in our tests, it missed measured formation enthalpies by 0.05 eV per atom and volumes by 1.5% on average. Its competing phases and elements may have used any of our builds. Put on one zero, their energies agreed within 0.13 meV per atom in nine of ten, but about one magnetic run in fifty ended in another state."}, "notes": ["A learned potential took the relaxation's first steps, and DFT finished it. No distortion of lower symmetry was looked for, except any that an order of spins or orbitals brings, so the crystal may be unstable against one.", "The values with spin–orbit coupling rest on a further run, with no atom moved. All the others leave it out. In our tests on six compounds, our DFT code and VASP differed by 0.01 eV per atom on average in the coupling's effect on the formation energy.", "The hull is built from a list of measured and predicted phases of these elements, in the same method. Most of those were relaxed by a learned potential and then loosely by DFT, which in a few left the potential's cell as it was.", "In our tests the cohesive energies of 22 transition metals missed by 0.4 eV per atom on average, and a compound carries its elements' errors in proportion.", "The states at the Fermi level are averaged over about 0.1 eV.", "A label such as Sc1 counts that element's sites, in the structure's order.", "The formation energy is relative to hcp Sc (ferromagnetic in r²SCAN, unlike the real metal; the moments lower that metal by about 40 meV per Sc atom), fcc Cu, fcc Au and grey Sn.", "Our list of phases has no other structure of this formula, so none was compared.", "r²SCAN puts grey tin, the reference for Sn, about 0.1 eV per atom too far below white tin, the metal (against the real difference in Mehl et al., arXiv:2010.07168). So a metal's formation energy can be about 0.1 eV too high for each Sn atom, as our fit to measured intermetallics also finds, with a wide scatter. That changes its energy above the hull only where elemental Sn is a competing phase."], "values": {"formation_energy_eV_per_atom": -0.719, "energy_above_hull_meV_per_atom": 11, "cohesive_energy_eV_per_atom": 4.37, "band_gap_eV": 0.0, "states_at_fermi_level_per_eV_per_atom": 0.1, "unenhanced_sommerfeld_coefficient_mJ_per_K2_per_mol_of_atoms": 0.23, "density_g_per_cm3": 7.66, "volume_Å3_per_atom": 21.23, "magnetic_order": "none", "formation_energy_with_spin_orbit_eV_per_atom": -0.735, "band_gap_with_spin_orbit_eV": 0.0, "states_at_fermi_level_with_spin_orbit_per_eV_per_atom": 0.1, "dimensions_of_bonding": 3, "is_polar": true, "nearest_neighbours_Å": {"Cu–Sn": 2.66, "Sc–Cu": 2.69, "Sc–Au": 2.75, "Au–Sn": 2.76}, "neighbours": {"Sc1": "4 Cu (1 at 2.71, 2 at 2.73 and 1 at 2.74 Å) and 6 Sn (1 at 3.08 and 5 at 3.11 Å)", "Sc2, Sc5 and Sc8": "2 Cu at 2.71 to 2.73 Å, 2 Au at 2.76 to 2.81 Å and 6 Sn at 3.05 to 3.33 Å", "Sc3, Sc4 and Sc6": "1 Cu at 2.69 to 2.72 Å, 3 Au at 2.75 to 2.81 Å and 6 Sn at 3.12 to 3.31 Å", "Sc7": "3 Cu at 2.73 Å, 1 Au at 2.76 Å and 6 Sn at 3.09 to 3.23 Å", "Cu1, Cu2, Cu3 and Cu4": "4 Sn at 2.66 to 2.73 Å and 4 Sc at 2.69 to 2.74 Å", "Au1, Au2, Au3 and Au4": "4 Sc at 2.75 to 2.81 Å and 4 Sn at 2.76 to 2.82 Å", "Sn1": "1 Cu at 2.69 Å, 3 Au at 2.78 Å and 6 Sc (3 at 3.12 and 3 at 3.27 Å)", "Sn2, Sn5 and Sn8": "3 Cu at 2.67 to 2.73 Å, 1 Au at 2.81 to 2.82 Å and 6 Sc at 3.08 to 3.23 Å", "Sn3, Sn4 and Sn6": "2 Cu at 2.66 to 2.70 Å, 2 Au at 2.79 to 2.80 Å and 6 Sc at 3.05 to 3.33 Å", "Sn7": "4 Au (3 at 2.76 and 1 at 2.78 Å) and 6 Sc (2 at 3.20, 3 at 3.22 and 1 at 3.23 Å)"}, "lowest_mixture_of_other_formulas": [{"formula": "ScAuSn", "space_group": "F-43m", "share_of_atoms": 0.5, "formation_energy_eV_per_atom": -0.852, "structure_is_from": "the Materials Project"}, {"formula": "ScCuSn", "space_group": "F-43m", "share_of_atoms": 0.5, "formation_energy_eV_per_atom": -0.607, "structure_is_by_analogy": true}], "energy_above_that_mixture_meV_per_atom": 11}, "structure": {"cell": {"a": 7.773, "b": 4.477, "c": 14.86, "beta": 99.83}, "sites": [["Sc", "1a", 0, 0, 0], ["Sc", "1a", 0.2444, 0, 0.751], ["Sc", "1a", 0.493, 0, 0.5018], ["Sc", "1a", 0.7466, 0, 0.2443], ["Sc", "1b", 0.002, 0.5, 0.5025], ["Sc", "1b", 0.2451, 0.5, 0.2441], ["Sc", "1b", 0.4997, 0.5, 0.0022], ["Sc", "1b", 0.7552, 0.5, 0.7541], ["Cu", "1a", 0.1847, 0, 0.5646], ["Cu", "1a", 0.6868, 0, 0.0608], ["Cu", "1a", 0.9384, 0, 0.8148], ["Cu", "1b", 0.1852, 0.5, 0.0603], ["Au", "1a", 0.4332, 0, 0.3102], ["Au", "1b", 0.4364, 0.5, 0.814], ["Au", "1b", 0.6859, 0.5, 0.565], ["Au", "1b", 0.9356, 0.5, 0.3108], ["Sn", "1a", 0.1238, 0, 0.3808], ["Sn", "1a", 0.3709, 0, 0.1176], ["Sn", "1a", 0.6355, 0, 0.8791], ["Sn", "1a", 0.884, 0, 0.6309], ["Sn", "1b", 0.1162, 0.5, 0.8778], ["Sn", "1b", 0.3624, 0.5, 0.6236], ["Sn", "1b", 0.6228, 0.5, 0.375], ["Sn", "1b", 0.8719, 0.5, 0.118]], "relaxed_in": "r²SCAN", "before_relaxation": {"source": "a calculated one from the Open Quantum Materials Database", "space_group": "Pm", "cell": {"a": 7.822, "b": 4.503, "c": 14.95, "beta": 99.81}, "sites": [["Sc", "1a", 0, 0, 0], ["Sc", "1a", 0.2445, 0, 0.7507], ["Sc", "1a", 0.4941, 0, 0.5017], ["Sc", "1a", 0.7476, 0, 0.2445], ["Sc", "1b", 0.0034, 0.5, 0.5025], ["Sc", "1b", 0.2462, 0.5, 0.2442], ["Sc", "1b", 0.4998, 0.5, 0.0023], ["Sc", "1b", 0.7556, 0.5, 0.754], ["Cu", "1a", 0.186, 0, 0.5644], ["Cu", "1a", 0.6869, 0, 0.0611], ["Cu", "1a", 0.9385, 0, 0.8145], ["Cu", "1b", 0.1855, 0.5, 0.0605], ["Au", "1a", 0.4342, 0, 0.3102], ["Au", "1b", 0.4364, 0.5, 0.8138], ["Au", "1b", 0.6871, 0.5, 0.565], ["Au", "1b", 0.9369, 0.5, 0.3108], ["Sn", "1a", 0.1251, 0, 0.3811], ["Sn", "1a", 0.3711, 0, 0.1175], ["Sn", "1a", 0.636, 0, 0.8792], ["Sn", "1a", 0.8854, 0, 0.6307], ["Sn", "1b", 0.1159, 0.5, 0.8778], ["Sn", "1b", 0.3632, 0.5, 0.6232], ["Sn", "1b", 0.6241, 0.5, 0.3751], ["Sn", "1b", 0.8721, 0.5, 0.1179]]}}, "notes_on_the_results": {"notes": ["No lower state came from starting with parallel spins.", "It has no gap, as the valence and conduction bands overlap, by at least 0.23 eV.", "With spin–orbit coupling it has no gap, as the valence and conduction bands overlap by at least 0.30 eV. Without it there is none, as they overlap by at least 0.23 eV. The two overlaps come from different k-points, so a change in them needn't all be the coupling's."]}, "run_times": {"relaxation_and_ground_state": ["The learned potential PET-MAD, first guess at the structure, which DFT may not use (24 atoms): 8 s on 4 vCPUs (AMD EPYC).", "Our DFT code, r²SCAN single point (24 atoms, 18 k-points, spin-polarised): 49 s on 4 vCPUs (Intel Xeon).", "Our DFT code, r²SCAN single point, 4 runs (24 atoms): from 24 s (70 k-points, light settings) to 60 s (70 k-points, spin-polarised, light settings) on 16 vCPUs, summing to 2.9 min.", "Our DFT code, r²SCAN relaxation (24 atoms, 84 k-points, 4 steps): 72 s on 16 vCPUs (Intel Xeon).", "Our DFT code, r²SCAN single point with band energies, 3 runs (24 atoms, 100 k-points): from 32 s (bands at 20 k-points) to 2.9 min (bands at 146 k-points) on 16 vCPUs, summing to 4.5 min.", "Our DFT code, r²SCAN single point with density of states (24 atoms, 40 k-points, 320-point k-mesh for the density of states): 29 s on 16 vCPUs (AMD EPYC).", "Our DFT code, r²SCAN+SOC single point with density of states (24 atoms, 40 k-points, 320-point k-mesh for the density of states): 4.5 min on 16 vCPUs (Intel Xeon).", "Our DFT code, r²SCAN+SOC single point with band energies (24 atoms, 40 k-points, bands at 15 k-points): 66 s on 16 vCPUs (AMD EPYC).", "Together these used 4.0 vCPU-hours."]}}